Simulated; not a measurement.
{"formula": "Pd2AuSn2", "space_group": "P-3m1", "property": "orbital make-up of the electronic states", "method": {"name": "r²SCAN, with Löwdin's projections of the states", "program": "our DFT code", "known_error": "In our tests on 61 crystals, our DFT code and VASP agreed within 0.05 eV on a centre and 1 point on a share nine times in ten, but another choice of orbitals often changes a share by 10 to 60% of itself, and typically moves a centre by 0.1 eV, or by 0.3 for an early metal's d and 0.7 for a metal's p."}, "notes": ["Our DFT code projects the states on free atoms' orbitals, made orthogonal by Löwdin's method, and our own script averages over energy, so counts and shares are approximate.", "A shell's centre is the mean energy of the middle 80% of its filled states, over all its element's atoms, and its marks are the means around their 10% and 90% points. Its count includes its share of the bonds, so a formally empty shell has one too.", "Energies are from the Fermi level, and states are counted down to −12 eV, or −17 for Sn 5s and Sn 5p. A shell may have gaps between its marks, so its centre is a mean and needn't be a level. Weight in a distant band can pull a mark far out, and the centre too.", "Densities of states are of both spins, and are converged to about 5%, except beside narrow peaks and in dips. Those at the Fermi level are averaged over about 0.1 eV, so beside a steep edge they take in its tail.", "The rest of the states lies in shells that aren't named, such as most elements' outer s, or in no orbital, as between the atoms. Most metals' empty p shells aren't projected on, so their neighbours' counts and shares take in part of that weight.", "These states are calculated without spin–orbit coupling, which would split Au 5d and Sn 5p."], "structure": {"cell": {"a": 4.56, "c": 5.489}, "sites": [["Pd", "2d", "1/3", "2/3", 0.1808], ["Au", "1a", 0, 0, 0], ["Sn", "2d", "1/3", "2/3", 0.6763]], "relaxed_in": "r²SCAN", "starting_structure": "a calculated one from the Alexandria database"}, "values": {"filled_shells": {"Pd 4d": {"electrons_per_atom": 9.4, "centre_eV": -3.39, "lower_mark_eV": -5.4, "upper_mark_eV": -1.9}, "Au 5d": {"electrons_per_atom": 9.7, "centre_eV": -4.34, "lower_mark_eV": -5.6, "upper_mark_eV": -2.5}, "Sn 5s": {"electrons_per_atom": 1.5, "centre_eV": -7.52, "lower_mark_eV": -9.7, "upper_mark_eV": -1.6}, "Sn 5p": {"electrons_per_atom": 2.5, "centre_eV": -3.58, "lower_mark_eV": -6.8, "upper_mark_eV": -0.7}}, "states_at_the_fermi_level_per_eV_per_atom": 0.26, "mean_states_per_eV_per_atom_in_ranges_from_the_fermi_level": {"−1.5 to 0 eV": 0.45, "−0.3 to 0 eV": 0.32, "0 to 0.3 eV": 0.24, "0 to 1.5 eV": 0.32}, "shares_at_the_fermi_level_percent": {"Sn 5p": 45, "Pd 4d": 26, "Sn 5s": 9, "Au 5d": 5, "the rest": 15}, "states_at_the_fermi_level_per_eV_per_atom_of_its_element": {"Pd 4d": 0.17, "Au 5d": 0.072, "Sn 5s": 0.057, "Sn 5p": 0.3}}, "ground_state": {"method": "r²SCAN", "program": "our DFT code", "energy_above_hull_meV_per_atom": 35, "magnetic_order": "none"}, "notes_on_the_results": {"notes": ["Within 1.5 eV of the Fermi level the density of states, per eV and atom and averaged over about 0.1 eV, is highest (0.55) at the lower end of that range. Within 1.5 eV of the Fermi level it is lowest (0.22) at +0.45 eV.", "The remaining notes are on the crystal's structure and ground state.", "The crystal's relaxation began in space group P-1 with 10 atoms in the primitive cell, and ended within 0.03 Å of the higher symmetry of space group P-3m1."]}, "run_times": {"this_property": ["Our DFT code, r²SCAN single point with density of states (5 atoms, 567 k-points, 3,468-point k-mesh for the density of states): 35 s on 4 vCPUs (Intel Xeon)."]}}